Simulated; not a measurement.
{"formula": "C6H8ClNO2", "space_group": "P2_1/c", "property": "Bader charges", "method": {"name": "r²SCAN+rVV10, with Bader's analysis of the density", "program": "our DFT code", "known_error": "In our tests on over 100 crystals, our DFT code's and VASP's mean charges of an element differed by 0.01 e in the median, and by about 0.3 e at most, in perchlorates, where our DFT code's match a calculation with all the electrons."}, "notes": ["Sites are numbered by element in the order of the structure's list, and are given only where an element's atoms differ by 0.05 e or more.", "A Bader charge is not an oxidation state: in a salt it's usually smaller, and in an alloy it also counts how the atoms share the space.", "Our own script averages the atoms' charges, and gives any maximum of the density on a bond between two like atoms of a non-metal or metalloid to those atoms.", "The remaining notes are on the crystal's structure and ground state.", "In a crystal of molecules, the gap in r²SCAN+rVV10 was typically 35 to 45% narrower than by G₀W₀ in our tests."], "structure": {"cell": {"a": 4.513, "b": 15.375, "c": 10, "beta": 90.54}, "sites": [["C", "4e", 0.0041, 0.0189, 0.2252], ["C", "4e", 0.0262, 0.1252, 0.4], ["C", "4e", 0.1213, 0.0471, 0.347], ["C", "4e", 0.1218, 0.1597, 0.5355], ["C", "4e", 0.2031, 0.5695, 0.3425], ["C", "4e", 0.2867, 0.6479, 0.2874], ["H", "4e", -0.0263, 0.1322, 0.6111], ["H", "4e", 0.0767, 0.5426, 0.6833], ["H", "4e", 0.2436, 0.7316, 0.1311], ["H", "4e", 0.2096, 0.2209, 0.98], ["H", "4e", 0.2865, 0.0096, 0.4011], ["H", "4e", 0.2982, 0.5501, 0.4375], ["H", "4e", 0.4427, 0.6924, 0.3337], ["H", "4e", 0.4487, 0.1382, 0.6551], ["O", "4e", 0.0828, 0.2507, 0.0457], ["O", "4e", 0.4131, 0.1321, 0.5579], ["N", "4e", 0.1724, 0.6726, 0.1694], ["Cl", "4e", 0.5119, 0.6522, 0.6436]], "relaxed_in": "r²SCAN+rVV10", "starting_structure": "a measured one from the Crystallography Open Database"}, "values": {"mean_charges_e": {"C": 0.36, "H": 0.29, "O": -1.19, "N": -1.36, "Cl": -0.75}, "charges_of_unlike_sites_e": {"C1": -0.02, "C2": 0.49, "C3": 0.01, "C4": 1.15, "C5": 0.04, "C6": 0.51, "H1": 0.06, "H2": 0.13, "H3": 0.52, "H4": 0.6, "H5": 0.12, "H6": 0.12, "H7": 0.16, "H8": 0.6}, "mean_basin_volumes_Å3": {"C": 9.5, "H": 4.5, "O": 16.0, "N": 13.0, "Cl": 34.4}}, "ground_state": {"method": "r²SCAN+rVV10", "program": "our DFT code", "energy_above_hull_meV_per_atom": 212, "magnetic_order": "none"}, "notes_on_the_results": {"notes": ["The remaining notes are on the crystal's structure and ground state.", "Its volume ends 6% smaller than in the measured structure from which it began. The calculation leaves out thermal and zero-point expansion.", "Another structure of this formula, in space group P-1, made of separate Cl and C₆H₈O₂N groups whose atoms are bonded differently, lies 6 meV per atom below the crystal."]}, "run_times": {"this_property": ["Our DFT code, r²SCAN+rVV10 single point with Bader charges (72 atoms, 56 k-points): 41 s on 16 vCPUs (Intel Xeon)."]}}